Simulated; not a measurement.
{"formula": "KNaAs3", "space_group": "Fmmm", "property": "refractive index and optical absorption", "method": {"name": "r²SCAN+rVV10 by independent particles, moved to HSE06's gap, without excitons, local fields, phonons or spin–orbit coupling", "program": "dft", "known_error": "In our tests on 54 crystals with direct gaps over 1.2 eV, it missed the refractive index measured below the gap by 3% on average, while Abbe numbers were about a quarter too high, and absorption near the edge was often only half the measured."}, "notes": ["Local fields, which are strong in a molecule or a molecular ion, would lower the index most along its bonds, and can halve the birefringence."], "caution": "Some of these results are doubtful; see the notes after them.", "values": {"refractive_index_at_long_wavelengths": 3.44, "electronic_permittivity": 11.8, "refractive_index_at_589_nm": 2.22, "refractive_index_at_589_nm_by_polarisation": {"along a": 2.7, "along b": 1.64, "along c": 2.18}, "birefringence_at_long_wavelengths": 1.634, "birefringence_at_589_nm": 1.064, "abbe_number": null, "onset_of_direct_absorption_at_1_per_μm_eV": 0.78, "onset_above_band_gap_eV": 0.46, "onset_of_direct_absorption_at_10_per_μm_eV": 1.04, "direct_absorption_at_589_nm_per_μm": 15, "efficiency_of_an_ideal_solar_cell_0.5_μm_thick_by_direct_absorption_percent": 4.7}, "structure": {"cell": {"a": 8.908, "b": 9.316, "c": 12.985}, "sites": [["K", "8h", 0, 0.2346, 0], ["Na", "8f", 0.25, 0.25, 0.25], ["As", "8i", 0, 0, 0.3112], ["As", "16n", 0.2299, 0, 0.408]], "relaxed_in": "r²SCAN+rVV10", "starting_structure": "a calculated one from the Open Quantum Materials Database"}, "ground_state": {"method": "r²SCAN+rVV10", "program": "dft", "energy_above_hull_meV_per_atom": 23, "magnetic_order": "none"}, "notes_on_the_results": {"notes": ["Every transition is moved up by 0.23 eV, which makes the least direct gap 0.64 eV, as in HSE06. The band gap in HSE06 is 0.32 eV, and without phonons nothing is absorbed between the two.", "The transition across r²SCAN+rVV10's least direct gap, at Γ, is forbidden or nearly so: its Kane energy 2|p|²/m is under 0.01 eV. The first transition at that point whose mean Kane energy is 1 eV or more lies 0.15 eV higher.", "Some polarisation reaches 1 per μm at 0.77 eV, and at 1.14 eV all of them do, a spread of 0.37 eV. By axis, it is first reached at 0.97 eV along a, 1.14 eV along b and 0.77 eV along c.", "Up to 8 eV, the mean ε₂, smoothed by 0.1 eV, has peaks of 12 at 1.5 eV, 9.2 at 2.9 eV, 9.2 at 4.6 eV and 9.5 at 5.1 eV.", "Light of 589 nm lies above the direct gap, so the index there is the real part of a complex one, which we haven't tested and which can change fast with the wavelength. The mean index rises by 0.8316 from 656 to 486 nm, for an Abbe number of 1.5, which doesn't count, since the crystal absorbs at or near those wavelengths.", "Sunlight (AM1.5G) offers 68.7 mA/cm² above the band gap of 0.32 eV, of which a film 500 nm thick on a mirror, with no reflection at its front, absorbs 56.2 by direct transitions. With only the radiative loss of a perfect absorber with that gap, a film's efficiency would be 4.7%.", "The onsets share the error of HSE06's gap. In our tests on 27 semiconductors to which it gave under 1 eV, HSE06 missed the measured gap by 0.2 eV on average.", "The remaining notes are on the crystal's structure and ground state.", "In r²SCAN+rVV10, a gap as narrow as this crystal's is often half the real one, or less."]}, "run_times": {"this_property": ["HSE06 single point with band energies, 2 runs (10 atoms, 75 k-points, bands at 4 k-points): 35 to 68 s each on 16 vCPUs (Intel Xeon).", "r²SCAN+rVV10 single point with independent-particle optics (10 atoms, 128 k-points, 112 bands, k·p interpolation between the k-points): 57 s on 4 vCPUs (Intel Xeon).", "r²SCAN+rVV10 single point with independent-particle optics (10 atoms, 128 k-points, 1 k-point for the optics, 14 empty bands): 48 s on 4 vCPUs (Intel Xeon).", "Together these used 34 vCPU-minutes."]}}